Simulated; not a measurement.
{"formula": "Zr5In3Ga", "space_group": "P6_3/mcm", "property": "electric field gradients and quadrupole couplings", "method": {"name": "r²SCAN", "program": "dft", "known_error": "In our tests on 74 crystals, none a known magnet or with a U, 83 quadrupole couplings lay typically 10% from the measured ones, but small ones can be far off, and in four salts with nearly degenerate d orbitals Fe's Mössbauer splittings were mostly 1.6 to 3 times too large."}, "notes": ["The gradients are for atoms at rest. Vzz is the tensor's principal value of largest size. A coupling is the size of eQVzz/h, for the isotope's tabulated quadrupole moment Q (Stone, IAEA, INDC(NDS)-0833, 2021). A site's number counts its element's sites in the structure's order.", "Spin–orbit coupling is left out, which can move the gradients at and beside In. In our tests it moved some heavy elements' by next to nothing, and Bi's in Bi₂Se₃ by over half."], "caution": "Some of these results are doubtful; see the notes after them.", "values": {"sites": {"Zr1": {"Vzz_1e21_V_per_m2": 2.43, "asymmetry": 0.0, "isotope": "91Zr", "quadrupole_coupling_size_MHz": 10.4, "highest_NQR_line_MHz": 3.11}, "Zr2": {"Vzz_1e21_V_per_m2": 1.61, "asymmetry": 0.77, "isotope": "91Zr", "quadrupole_coupling_size_MHz": 6.86, "highest_NQR_line_MHz": 1.88}, "In": {"Vzz_1e21_V_per_m2": -7.78, "asymmetry": 0.4, "isotope": "115In", "quadrupole_coupling_size_MHz": 145, "highest_NQR_line_MHz": 23.9}, "Ga": {"Vzz_1e21_V_per_m2": 3.97, "asymmetry": 0.0, "Vzz_axis": "along c (towards a neighbouring Ga)", "isotope": "69Ga", "quadrupole_coupling_size_MHz": 16.4, "highest_NQR_line_MHz": 8.2}}}, "structure": {"cell": {"a": 8.745, "c": 5.91}, "sites": [["Zr", "4d", "1/3", "2/3", 0], ["Zr", "6g", 0.2623, 0, 0.25], ["In", "6g", 0.6143, 0, 0.25], ["Ga", "2b", 0, 0, 0]], "relaxed_in": "r²SCAN", "starting_structure": "a calculated one from the Open Quantum Materials Database"}, "ground_state": {"method": "r²SCAN", "program": "dft", "energy_above_hull_meV_per_atom": 0, "magnetic_order": "antiferromagnetic"}, "notes_on_the_results": {"notes": ["By Löwdin's projections, Ga's p orbital along the axis of Vzz holds 0.71 electrons, and the two across it 0.82 each on average. These counts move charge from anions to cations, so they compare only between sites with like neighbours, and to about 0.03 electron. In our tests an imbalance of under 0.2 electron followed the gradient poorly.", "At Zr1, Zr2 and In, a coarser mesh of k-points may change the gradient by up to a quarter, or by 0.04 × 10²¹ V/m² where it is small.", "The gradients are those of the magnetic state, whose order, uneven filling of the orbitals or slight distortion can give a site a gradient or an asymmetry that the structure's symmetry forbids. Where it makes a site's atoms differ, the largest is given. Vzz runs from +1.51 to +1.61 at Zr2 and from −7.78 to −7.11 at In. An NQR line leaves out the hyperfine field of that order, which would split it.", "The remaining notes are on the crystal's structure and ground state.", "Only some starts reach its moments, and DFT often gives such a metal moments that the real one lacks, so this one's may not be real.", "In its magnetic order, a distortion shifts atoms by up to 0.01 Å, which is averaged out in the structure that is given."]}, "run_times": {"this_property": ["r²SCAN single point with electric field gradients, 2 runs (36 atoms, spin-polarised): 2.0 min (100 k-points) and 2.6 min (180 k-points) on 16 vCPUs (AMD EPYC).", "r²SCAN single point (36 atoms, 180 k-points, spin-polarised): 3.3 min on 16 vCPUs (AMD EPYC).", "Together these used 2.1 vCPU-hours."]}}